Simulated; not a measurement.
{"material": "amorphous SiO₂/largely crystalline HfO₂ with an oxide layer of 75% Li and 25% Na", "family": "dipole layers between amorphous silica and largely crystalline hafnia", "design": {"dopant": "Li", "codopant": "Na", "share": 25}, "added_cations_1e14_per_cm2": {"Li": 5.44, "Na": 1.81}, "method": "Learned potentials made this structure. NEP89 quenched the two films, and PET-MAD relaxed them, and then, with every mass set to 25 u, melted the middle of the stack at 5000 K, held it at 3200 K for 4.5 ps, cooled it to 1400 K in 9 ps and then to 100 K, and relaxed it. r²SCAN at 500 eV (PAW, Γ point, dipole correction) then relaxed it for up to 12 steps, towards 0.12 eV/Å. Atoms tagged 0 stayed where the potentials put them, and those tagged 2 moved as one body. The undoped stacks' and crystalline oxides' values were calculated beforehand in the DFT code, with the same PAW files. A threshold shift is the vacuum step of a blank, which is the same stack with a layer of HfO₂, less this stack's.", "check_against_measurements": "This method missed its check: for six elements, differences between mean shifts were 0.32 V off, where 0.25 was allowed and predicting no change gives 0.44. That supports a large change's direction, and not its size. The other quantities are unchecked. No measured shift was compared for Li. No measured shift was compared for Na.", "limits": "There is no silicon channel, gate metal or fixed charge, and the layer was put at the interface by hand. The potentials have no explicit long-range electrostatics. PET-MAD's energies favour large dipoles more than r²SCAN's do, so it probably exaggerates differences between layers. The slab's free faces can set its gap. The melt's height is fixed by an assumed volume for each oxide, which the added thickness mostly repeats.", "note": "This is one small glass. Its step scatters from glass to glass by 0.6 to 1.2 V, depending on the layer, so only the mean of many is a prediction. A state's shares are as the DFT code divides it among the atoms, and another division would give other shares.", "zero_of_the_shifts": "The blank only adds HfO₂ to HfO₂, which should shift nothing, yet its vacuum step lies 0.26 ± 0.05 V from that of the stack with no layer, for an unknown cause. So the zero of these shifts is unsure by about that much, and those from the blank were mostly more negative than the measured ones.", "threshold_shift_of_all_cells_V": {"mean": -1.028, "standard_error": 0.078, "cells": 127, "mean_from_the_stack_with_no_layer": -0.762}, "r2SCAN": {"vacuum_step_hafnia_less_silica_eV": -0.251, "slab_gap_eV": 4.27, "highest_filled_state_shares": {"O": 0.95, "Si": 0.0, "Hf": 0.05, "Na": 0.0, "Li": 0.0}, "lowest_empty_state_shares": {"O": 0.64, "Si": 0.28, "Hf": 0.05, "Na": 0.02, "Li": 0.01}, "threshold_shift_V": -1.308, "largest_force_left_eV_per_angstrom": 0.068, "dopants": {"Li": {"effective_coordination_number": 3.71, "oxygen_bond_angstrom": 1.975, "share_of_its_oxygens_on_Si": 0.1, "share_of_its_oxygens_on_Hf": 0.95}, "Na": {"effective_coordination_number": 3.85, "oxygen_bond_angstrom": 2.329, "share_of_its_oxygens_on_Si": 0.88, "share_of_its_oxygens_on_Hf": 0.38}}, "Si_O_Si_bridges": 45, "oxygens_on_one_Si": 6, "O_O_bonds": 0}, "structure_from_the_learned_potentials": {"cell_angstrom": [10.5, 10.5, 28.0], "elements": "O O Si O O O O Si Si O O Si O O O Si O O Si Si Si O O Si O O O Si O O Si Si O O O O O Si Si O O O Si Si O O Si O O Si O O O O O O O O O Si O Si Si O O O O Si Si O O Si O Hf O Hf O Hf Hf O O Hf Hf O O O O Hf O O O O O O O Hf O Hf O Hf O Hf O O Hf O O Hf O O O Hf O Hf O O O O O Hf O O O Hf O O O O Hf Hf O Hf Hf Hf O O O Hf O O O O O Hf O Na Li Li O Li O Li Na Li O Li", "tags": "011101000101001110010010000011001100010010101110111010100001101011110111112211121121222211222112111112122111222222221111121112121221121222211222111111111111", "positions_angstrom": [[2.293, 9.936, 7.396], [7.832, 0.551, 10.263], [5.112, 7.564, 12.117], [2.885, 5.167, 11.295], [10.026, 10.475, 7.602], [9.21, 7.781, 11.948], [7.614, 9.796, 6.293], [3.198, 8.731, 6.802], [0.568, 2.601, 8.87], [4.314, 0.709, 13.252], [9.346, 1.275, 5.505], [4.066, 10.44, 11.875], [1.461, 1.271, 8.877], [9.196, 4.045, 5.636], [7.67, 0.538, 13.472], [6.24, 5.966, 9.972], [8.151, 5.555, 13.034], [6.15, 9.936, 8.448], [1.002, 10.329, 8.296], [7.505, 2.058, 12.972], [3.392, 6.002, 7.678], [3.493, 7.612, 7.955], [6.271, 2.305, 11.946], [0.441, 7.893, 6.002], [5.853, 1.203, 6.487], [0.282, 7.858, 7.644], [1.754, 5.787, 7.745], [6.083, 5.442, 6.944], [7.712, 6.336, 10.524], [6.676, 7.764, 12.565], [0.398, 6.431, 8.454], [9.341, 2.633, 6.426], [5.95, 4.504, 10.584], [3.924, 2.924, 10.567], [2.081, 8.043, 5.73], [0.166, 2.857, 7.328], [4.703, 9.292, 6.32], [3.029, 4.159, 9.992], [6.062, 10.117, 6.832], [10.09, 9.16, 5.421], [4.562, 3.966, 12.872], [6.029, 2.026, 8.948], [3.485, 5.184, 12.862], [9.2, 10.286, 6.196], [0.976, 9.386, 9.596], [1.502, 3.738, 9.573], [1.144, 9.898, 11.114], [9.614, 5.577, 7.858], [10.316, 0.318, 11.382], [5.198, 3.395, 11.496], [9.746, 2.4, 9.768], [6.267, 6.156, 8.387], [4.368, 6.525, 13.09], [4.55, 5.86, 6.477], [2.516, 0.179, 11.411], [10.116, 6.56, 5.49], [7.469, 5.895, 6.171], [5.995, 3.833, 6.948], [8.076, 2.392, 7.405], [6.3, 0.558, 9.638], [5.139, 0.244, 10.698], [9.087, 5.544, 6.282], [9.157, 1.311, 10.831], [3.85, 4.76, 8.648], [1.145, 8.494, 11.934], [2.509, 5.117, 14.136], [5.16, 7.004, 10.592], [0.213, 7.207, 11.617], [6.465, 2.39, 7.43], [8.808, 2.355, 12.029], [0.332, 6.6, 10.065], [7.914, 6.775, 12.089], [8.942, 10.032, 15.961], [7.596, 0.916, 15.498], [4.6, 0.562, 20.57], [8.092, 1.823, 22.149], [0.618, 2.208, 17.45], [1.309, 5.926, 18.432], [2.651, 3.283, 17.131], [6.338, 2.974, 22.578], [0.465, 5.992, 12.626], [0.605, 5.629, 14.64], [9.838, 4.409, 21.046], [6.307, 9.801, 15.375], [4.6, 5.811, 20.564], [9.845, 0.533, 22.523], [1.089, 0.567, 20.565], [4.594, 7.071, 22.146], [9.912, 4.121, 14.972], [5.748, 1.776, 16.07], [9.848, 8.224, 22.576], [8.096, 8.539, 20.762], [4.597, 8.538, 20.757], [8.2, 2.238, 17.068], [7.915, 7.949, 17.592], [4.593, 1.824, 22.149], [4.444, 4.187, 16.81], [6.075, 8.687, 17.044], [1.216, 9.657, 16.92], [6.276, 3.541, 17.281], [2.963, 1.803, 18.428], [1.09, 1.824, 22.148], [10.09, 7.024, 18.268], [1.089, 3.291, 20.756], [1.092, 7.074, 22.142], [2.865, 9.881, 19.029], [7.946, 4.864, 16.743], [9.74, 3.56, 16.915], [6.349, 0.533, 22.52], [4.592, 3.285, 20.754], [2.842, 5.782, 22.508], [9.845, 9.661, 21.049], [8.088, 5.817, 20.565], [2.841, 4.404, 21.044], [8.09, 3.29, 20.758], [1.084, 5.814, 20.562], [5.972, 2.143, 18.658], [1.174, 4.778, 16.682], [6.525, 4.802, 18.887], [10.016, 8.634, 16.918], [4.278, 9.947, 16.876], [2.842, 8.221, 22.574], [2.643, 4.452, 18.923], [4.603, 0.668, 18.556], [9.707, 4.53, 18.768], [6.343, 5.782, 22.522], [2.68, 6.98, 17.706], [6.342, 8.223, 22.579], [1.191, 0.468, 18.411], [6.348, 9.657, 21.052], [8.1, 0.566, 20.567], [4.36, 0.684, 15.231], [8.192, 6.021, 18.385], [6.341, 4.408, 21.048], [5.316, 6.982, 17.065], [9.84, 2.975, 22.576], [2.842, 0.532, 22.516], [8.094, 7.071, 22.15], [2.841, 2.973, 22.574], [2.961, 1.929, 15.669], [10.431, 7.301, 15.428], [1.095, 8.541, 20.752], [9.839, 5.783, 22.518], [2.846, 9.657, 21.049], [4.224, 8.871, 12.199], [8.374, 8.982, 13.833], [2.829, 8.769, 17.487], [8.118, 9.42, 18.902], [6.215, 9.745, 18.826], [4.492, 6.046, 18.622], [7.497, 2.819, 14.378], [3.913, 6.089, 16.308], [9.598, 4.385, 11.513], [8.078, 4.593, 14.562], [9.937, 9.883, 18.848], [7.796, 1.818, 19.122]]}, "structure_after_r2SCAN": {"cell_angstrom": [10.5, 10.5, 28.0], "elements": "O O Si O O O O Si Si O O Si O O O Si O O Si Si Si O O Si O O O Si O O Si Si O O O O O Si Si O O O Si Si O O Si O O Si O O O O O O O O O Si O Si Si O O O O Si Si O O Si O Hf O Hf O Hf Hf O O Hf Hf O O O O Hf O O O O O O O Hf O Hf O Hf O Hf O O Hf O O Hf O O O Hf O Hf O O O O O Hf O O O Hf O O O O Hf Hf O Hf Hf Hf O O O Hf O O O O O Hf O Na Li Li O Li O Li Na Li O Li", "tags": "011101000101001110010010000011001100010010101110111010100001101011110111112211121121222211222112111112122111222222221111121112121221121222211222111111111111", "positions_angstrom": [[2.293, 9.936, 7.396], [7.829, 0.532, 10.242], [5.104, 7.598, 12.121], [2.858, 5.181, 11.286], [10.026, 10.475, 7.602], [9.2, 7.76, 11.937], [7.614, 9.796, 6.293], [3.198, 8.731, 6.802], [0.568, 2.601, 8.87], [4.239, 0.836, 13.156], [9.346, 1.275, 5.505], [4.047, 10.463, 11.846], [1.461, 1.271, 8.877], [9.196, 4.045, 5.636], [7.546, 0.49, 13.382], [6.2, 6.015, 9.976], [8.106, 5.521, 12.989], [6.15, 9.936, 8.448], [1.002, 10.329, 8.296], [7.441, 2.026, 12.922], [3.392, 6.002, 7.678], [3.493, 7.612, 7.955], [6.254, 2.34, 11.862], [0.441, 7.893, 6.002], [5.853, 1.203, 6.487], [0.282, 7.858, 7.644], [1.754, 5.787, 7.745], [6.083, 5.442, 6.944], [7.68, 6.363, 10.507], [6.671, 7.759, 12.566], [0.398, 6.431, 8.454], [9.341, 2.633, 6.426], [5.863, 4.569, 10.597], [3.891, 2.927, 10.556], [2.081, 8.043, 5.73], [0.166, 2.857, 7.328], [4.703, 9.292, 6.32], [3.01, 4.171, 9.99], [6.062, 10.117, 6.832], [10.09, 9.16, 5.421], [4.503, 3.972, 12.876], [6.029, 2.026, 8.948], [3.439, 5.207, 12.866], [9.2, 10.286, 6.196], [0.957, 9.368, 9.577], [1.491, 3.751, 9.553], [1.125, 9.853, 11.102], [9.614, 5.577, 7.858], [10.301, 0.275, 11.379], [5.147, 3.422, 11.495], [9.755, 2.376, 9.777], [6.267, 6.156, 8.387], [4.351, 6.533, 13.057], [4.55, 5.86, 6.477], [2.5, 0.13, 11.357], [10.116, 6.56, 5.49], [7.469, 5.895, 6.171], [5.995, 3.833, 6.948], [8.076, 2.392, 7.405], [6.296, 0.558, 9.636], [5.124, 0.227, 10.67], [9.087, 5.544, 6.282], [9.152, 1.28, 10.828], [3.85, 4.76, 8.648], [1.139, 8.45, 11.918], [2.452, 5.185, 14.137], [5.138, 7.091, 10.571], [0.194, 7.167, 11.61], [6.465, 2.39, 7.43], [8.788, 2.302, 12.035], [0.326, 6.594, 10.053], [7.896, 6.767, 12.074], [8.702, 9.94, 15.877], [7.375, 0.842, 15.413], [4.341, 0.488, 20.464], [7.833, 1.749, 22.043], [0.383, 2.134, 17.342], [1.067, 5.86, 18.34], [2.414, 3.212, 17.05], [6.079, 2.9, 22.472], [0.424, 5.928, 12.583], [0.469, 5.579, 14.618], [9.579, 4.335, 20.941], [6.072, 9.767, 15.26], [4.34, 5.737, 20.459], [9.586, 0.459, 22.418], [0.829, 0.493, 20.46], [4.335, 6.997, 22.04], [9.753, 4.077, 14.871], [5.53, 1.768, 15.906], [9.588, 8.15, 22.47], [7.836, 8.465, 20.657], [4.337, 8.464, 20.652], [7.979, 2.144, 16.989], [7.649, 7.854, 17.502], [4.333, 1.749, 22.043], [4.201, 4.121, 16.731], [5.822, 8.61, 16.908], [0.968, 9.601, 16.806], [6.033, 3.476, 17.173], [2.716, 1.718, 18.32], [0.83, 1.75, 22.042], [9.838, 6.938, 18.156], [0.83, 3.217, 20.651], [0.832, 7.0, 22.037], [2.607, 9.792, 18.914], [7.713, 4.786, 16.628], [9.504, 3.479, 16.809], [6.089, 0.459, 22.415], [4.332, 3.211, 20.648], [2.582, 5.708, 22.403], [9.585, 9.587, 20.944], [7.828, 5.743, 20.46], [2.581, 4.33, 20.938], [7.83, 3.216, 20.653], [0.824, 5.74, 20.457], [5.714, 2.053, 18.518], [0.953, 4.712, 16.591], [6.265, 4.738, 18.771], [9.782, 8.567, 16.85], [4.04, 9.903, 16.759], [2.583, 8.147, 22.469], [2.399, 4.384, 18.824], [4.348, 0.572, 18.463], [9.464, 4.448, 18.653], [6.083, 5.708, 22.416], [2.407, 6.915, 17.57], [6.083, 8.149, 22.474], [0.949, 0.393, 18.31], [6.088, 9.583, 20.946], [7.841, 0.492, 20.462], [4.142, 0.664, 15.131], [7.946, 5.935, 18.283], [6.081, 4.334, 20.943], [5.044, 6.922, 16.895], [9.58, 2.901, 22.47], [2.583, 0.458, 22.411], [7.834, 6.997, 22.044], [2.582, 2.899, 22.468], [2.735, 1.891, 15.559], [10.214, 7.24, 15.325], [0.835, 8.467, 20.646], [9.579, 5.709, 22.413], [2.586, 9.583, 20.944], [4.247, 8.922, 12.277], [8.419, 8.993, 13.769], [2.583, 8.714, 17.347], [7.851, 9.313, 18.796], [5.954, 9.652, 18.712], [4.251, 5.899, 18.481], [7.392, 2.774, 14.326], [3.649, 6.006, 16.147], [9.566, 4.326, 11.6], [7.914, 4.581, 14.532], [9.683, 9.797, 18.732], [7.54, 1.702, 18.984]]}, "run_times": ["melt and quench of 2 cells with the learned potential PET-MAD, 64 runs (156 atoms): 2,222 to 4,991 s each on 4 vCPUs (AMD EPYC, Intel Xeon).", "r²SCAN relaxation, 127 runs (156 atoms): 95 to 758 s each on 16 vCPUs (AMD EPYC, Intel Xeon).", "HSE06 single point, 4 runs (156 atoms): 324 to 595 s each on 16 vCPUs (AMD EPYC, Intel Xeon)."]}